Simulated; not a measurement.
{"formula": "Mg2GeSiN4", "space_group": "Pmn2_1", "property": "point defect", "of": {"defect": "Ge on Si's site"}, "method": {"name": "r²SCAN supercell at one k-point, searched from several starting structures in PBEsol, corrected for its size, and set against HSE06's band edges", "program": "VASP 6.6.1, with our DFT code for the band edges and the permittivity, and pydefect 0.10.1 for the correction", "known_error": "This sort of defect wasn't checked systematically, but donors' levels deeper than 0.1 eV were 0.4 eV from measured ones on average, and anion vacancies' 0.6 eV; formation energies were 0.5 eV off for Schottky and Frenkel pairs, nearly all in halides, and a like calculation of neutral oxygen vacancies was 0.8 eV off."}, "notes": ["Charges from +2 to −2 were calculated, in a supercell of 64 atoms whose images lie 9.8 Å apart. There, at one mean-value k-point, away from Γ, VASP relaxed 17 defect structures with PBEsol, and then, with r²SCAN, the best at each charge that the defect held. A relaxation stops, often at its first step in the second functional, once it is predicted to gain under 4 meV more in the first or 8 meV in the second, and that gain is counted. One that runs out of steps may have up to 50 meV left. The size correction (after Kumagai and Oba) uses a static permittivity of 7.2 to 9.1 by axis.", "An electron that might trap itself beside it wasn't sought. Only the nearest neighbours are listed, so longer bonds may be left out. HSE06 often makes so wide a gap too narrow, by a few tenths of an eV or, in the widest, by over 2 eV, so levels may lie further from one edge or both than is given, and one just inside the true gap may be missed. The edges' error also passes into the formation energies of charged states, and of those with a shallow or localised carrier.", "The remaining notes are on the crystal's structure and ground state.", "The gap in r²SCAN is typically 20 to 30% too narrow, by our tests."], "caution": "Some of these results are doubtful; see the notes after them.", "structure": {"cell": {"a": 6.137, "b": 5.701, "c": 5.083}, "sites": [["Mg", "4b", 0.2497, 0.1688, 0], ["Ge", "2a", 0, 0.3494, 0.4904], ["Si", "2a", 0, 0.657, 0.99], ["N", "2a", 0, 0.377, 0.1261], ["N", "2a", 0, 0.6393, 0.6487], ["N", "4b", 0.2395, 0.8121, 0.0858]], "relaxed_in": "r²SCAN", "starting_structure": "a calculated one from the Alexandria database"}, "values": {"host_band_gap_eV": 3.97, "stable_charges": [0], "transition_levels": [], "formation_energy_with_fermi_level_at_valence_band_top_eV": {"0": 0.06}, "formation_energy_with_fermi_level_in_mid_gap_eV": 0.06, "growth_for_these_energies": {"favours_the_defect": "most", "chemical_potentials_from_elements_at_0_K_eV": {"Ge": 0.0, "Si": -2.54}, "in_equilibrium_with": ["the phases into which the crystal would decompose, in its place", "solid MgGeN₂ from the Materials Project", "solid MgSiN₂ from the Materials Project"]}}, "ground_state": {"method": "r²SCAN", "program": "our DFT code", "energy_above_hull_meV_per_atom": 55, "magnetic_order": "none"}, "notes_on_the_results": {"notes": ["Aligned by the mean electrostatic potential, HSE06's valence-band top lies 0.70 eV below r²SCAN's, and its conduction-band bottom 0.18 eV above r²SCAN's, whose gap is 3.09 eV with the supercell's settings. Unless it is said below, a deep level stays put while those edges move, so its depth changes by that edge's shift.", "At a charge of 0, it has 4 N at 1.85 to 1.89 Å, where Si had 4 N at 1.74 to 1.78 Å. At a charge of +1 the defect has the localised hole. 35% of its orbital is on one N, with 45% in all on three more N, up to 6.1 Å away. The first N's 2 bonds to Ge, of 1.85 Å, lengthen by 0.04 Å, and its 2 bonds to Mg, of 2.01 Å, lengthen by 0.06 Å.", "These energies put the crystal 55 meV per atom above its competing phases of other formulas, so it is taken as level with them, which narrows the chemical potentials' range or fixes them.", "The following capture's numbers are only for information, and aren't settled, since the energy of one of its two charges isn't. At a charge of +1 the defect can capture an electron from the conduction-band bottom, which frees 3.71 eV. The atoms then move, by 1.2 amu^½ Å in mass-weighted distance, and give 0.54 eV to phonons, so the emission peaks at 3.17 eV. Of that relaxation, 0.19 eV is the correction for the cell's size, mostly for the ions' polarisation beyond it. The motion and its forces are only those within the cell. By the forces that set off that motion, the phonons' mean energy is 65 meV, and so the Huang–Rhys factor is 8.3. That makes the band 0.44 eV wide at half its height in the cold, and 0.48 eV at 300 K. The two states' parabolas cross 4.7 eV up, which is the classical barrier to capture without light. Any error in HSE06's gap passes into these energies.", "A hole traps itself beside it by 0.26 eV, and in the perfect crystal by perhaps 0.25 eV, so the defect hardly binds it, and the energy and levels at a charge of +1 aren't counted.", "These numbers aren't settled, and are only for information. With the Fermi level at the valence-band top, the formation energy came out at 2.74 eV at a charge of +2 and −0.20 eV at +1. A localised carrier's energy is from an orbital of the distorted cell without it, and moves with its band edge from r²SCAN to HSE06. Counted from the valence-band top, the runs put the level (+1/0) at 0.26 eV.", "N₂ is taken as no richer than at 1000 K and 1 bar, and all else is at 0 K. No growth is in equilibrium with so unstable a crystal. Its own atoms' chemical potentials are on average 0.05 eV higher than those that are used, and one element's may be many times that, which would shift the formation energies, but not the levels."]}, "run_times": {"this_property": ["Our DFT code, r²SCAN single point (16 atoms, 54 k-points): 10 s on 4 vCPUs (Intel Xeon 6975P-C).", "Our DFT code, HSE06 single point (16 atoms, 36 k-points): 36 s on 16 vCPUs (Intel Xeon).", "Our DFT code, r²SCAN single point with band energies (16 atoms, 108 k-points, bands at 4 k-points): 10 s on 4 vCPUs (AMD EPYC 9R45).", "Our DFT code, r²SCAN DFPT Γ-point phonons, permittivity and Born charges with their ground state (16 atoms, 54 k-points, further k-points of its own for the field's response): 78 s on 4 vCPUs (AMD EPYC 9R45).", "pydefect, finite-size charge corrections, 17 runs: 2 to 4 s each on 4 vCPUs, summing to 41 s.", "Its runs, timed or not, include those on the perfect crystal, and any on an element, but not those behind its hull of competing phases."]}}